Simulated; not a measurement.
{"formula": "Pd13S2", "space_group": "P-1", "property": "plasma frequency and Fermi velocity", "method": {"name": "r²SCAN", "program": "The DFT code and BoltzTraP2 26.3.1", "known_error": "In our tests on 28 metals, its plasma frequencies missed the measured ones by 13% in the median and were mostly too high, most of all in the magnets Fe and FeSn, at 1.7 and 2.6 times the measured."}, "notes": ["BoltzTraP2 interpolated the bands from 3741 irreducible k-points. The sums over the Fermi surface are at 300 K, without spin–orbit coupling. The plasma frequency is Drude's, unscreened. All electrons are taken to have one mean free path λ, which isn't calculated. Correlations that make electrons heavier are left out."], "values": {"plasma_frequency_eV": 2.56, "rms_fermi_velocity_1e5_m_per_s": 2.59, "resistivity_times_mean_free_path_1e-16_ohm_m2": 20.6, "lowest_plasma_frequency_eV": 2.42, "highest_plasma_frequency_eV": 2.77, "resistivity_times_mean_free_path_along_best_axis_1e-16_ohm_m2": 17.9, "resistivity_times_mean_free_path_along_worst_axis_1e-16_ohm_m2": 22.8}, "structure": {"cell": {"a": 4.964, "b": 6.594, "c": 7.755, "alpha": 66.51, "beta": 88.28, "gamma": 82.43}, "sites": [["Pd", "1a", 0, 0, 0], ["Pd", "2i", 0.0502, 0.5313, 0.3031], ["Pd", "2i", 0.2086, 0.0536, 0.6086], ["Pd", "2i", 0.2362, 0.6089, 0.9307], ["Pd", "2i", 0.289, 0.1876, 0.2134], ["Pd", "2i", 0.4142, 0.6609, 0.5738], ["Pd", "2i", 0.4549, 0.2328, 0.8596], ["S", "2i", 0.1946, 0.8386, 0.3024]], "relaxed_in": "r²SCAN", "starting_structure": "a calculated one from the Alexandria database"}, "ground_state": {"method": "r²SCAN", "program": "dft", "energy_above_hull_meV_per_atom": 41, "magnetic_order": "none"}, "notes_on_the_results": {"notes": ["The plasma frequency is 2.77 eV at 21° from a, 2.49 at 8° from the normal to the ac plane and 2.42 at 13° from [10−1], with a root mean square of 2.56. On their own k-mesh, these sums have 0.58 states per eV and atom at the Fermi level.", "The resistivity times λ is 17.9 × 10⁻¹⁶ Ω m² at 24° from a, 21.9 at 11° from the normal to the ac plane and 22.8 at 13° from [10−1], with a harmonic mean of 20.6."]}, "run_times": {"this_property": ["r²SCAN single point with band energies, 14 runs (15 atoms, 225 k-points): from 29 s (bands at 320 k-points) to 59 s (bands at 624 k-points) on 16 vCPUs (AMD EPYC), summing to 10 min.", "BoltzTraP2, band interpolation and Boltzmann transport, 3 runs (15 atoms): from 4 s (7 bands, 169 irreducible k-points) to 13 s (8 bands, 1,332 irreducible k-points) on 4 vCPUs (AMD EPYC), summing to 22 s.", "BoltzTraP2, band interpolation and Boltzmann transport (15 atoms, 8 bands, 3,741 irreducible k-points): 43 s on 32 vCPUs (AMD EPYC).", "Together these used 3.1 vCPU-hours."]}}